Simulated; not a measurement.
{"formula": "Nb6NiAs2", "space_group": "P-62m", "property": "relaxed structure and formation energy", "method": {"name": "r²SCAN", "program": "dft", "known_error": "On compounds other than oxides and halides in our tests, it missed measured formation enthalpies by 0.06 eV per atom and volumes by 1.6% on average. Its competing phases and elements may have used any of our builds. Put on one zero, their energies agreed within 0.13 meV per atom in nine of ten, but about one magnetic run in fifty ended in another state."}, "notes": ["A learned potential took the relaxation's first steps, and DFT finished it. No distortion of lower symmetry was looked for, except any that an order of spins or orbitals brings, so the crystal may be unstable against one.", "The hull is built from a list of measured and predicted phases of these elements, in the same method. Most of those were relaxed by a learned potential and then loosely by DFT, which in a few left the potential's cell as it was.", "In our tests the cohesive energies of 22 transition metals missed by 0.4 eV per atom on average, and a compound carries its elements' errors in proportion.", "The states at the Fermi level are averaged over about 0.1 eV.", "A label such as Nb1 counts that element's sites, in the structure's order.", "The formation energy is relative to bcc Nb, ferromagnetic fcc Ni and black As (not its usual form).", "Our list of phases has no other structure of this formula, so none was compared."], "structure": {"cell": {"a": 7.01, "c": 3.511}, "sites": [["Nb", "3f", 0.4112, 0, 0], ["Nb", "3g", 0.7516, 0, 0.5], ["Ni", "1a", 0, 0, 0], ["As", "2d", "1/3", "2/3", 0.5]], "relaxed_in": "r²SCAN", "before_relaxation": {"source": "a calculated one from the Alexandria database", "space_group": "P-62m", "cell": {"a": 7.059, "c": 3.529}, "sites": [["Nb", "3f", 0.4106, 0, 0], ["Nb", "3g", 0.7509, 0, 0.5], ["Ni", "1a", 0, 0, 0], ["As", "2d", "1/3", "2/3", 0.5]]}}, "values": {"formation_energy_eV_per_atom": -0.425, "energy_above_hull_meV_per_atom": 64, "cohesive_energy_eV_per_atom": 5.87, "band_gap_eV": 0.0, "states_at_fermi_level_per_eV_per_atom": 0.81, "unenhanced_sommerfeld_coefficient_mJ_per_K2_per_mol_of_atoms": 1.91, "density_g_per_cm3": 8.51, "volume_Å3_per_atom": 16.6, "magnetic_order": "none", "dimensions_of_bonding": 3, "is_polar": false, "nearest_neighbours_Å": {"Nb–Ni": 2.47, "Nb–As": 2.68}, "neighbours": {"Nb1": "4 As at 2.75 Å, 1 Ni at 2.88 Å and 8 Nb (2 at 2.96, 4 at 3.07 and 2 at 3.51 Å)", "Nb2": "2 Ni at 2.47 Å, 2 As at 2.68 Å and 10 Nb (8 at 2.96 to 3.07 and 2 at 3.51 Å)", "Ni": "9 Nb (6 at 2.47 and 3 at 2.88 Å)", "As": "9 Nb (3 at 2.68 and 6 at 2.75 Å)"}, "shortest_distances_of_other_pairs_Å": {"Ni–Ni": 3.51}, "lowest_mixture_of_other_formulas": [{"formula": "Nb3As", "space_group": "P4_2/n", "share_of_atoms": 0.741, "formation_energy_eV_per_atom": -0.508, "structure_is_from": "the Materials Project"}, {"formula": "NbNi3", "space_group": "Pmmn", "share_of_atoms": 0.148, "formation_energy_eV_per_atom": -0.281, "structure_is_from": "the Materials Project"}, {"formula": "Nb2As", "space_group": "Pnnm", "share_of_atoms": 0.111, "formation_energy_eV_per_atom": -0.64, "structure_is_by_analogy": true}], "energy_above_that_mixture_meV_per_atom": 64}, "notes_on_the_results": {"notes": ["Through its 4 As, Nb1 shares edges with 8 Nb, and corners with 16 Nb (Nb–As–Nb 69 to 140°). Through its 2 As, Nb2 shares edges with 2 Nb, and corners with 12 Nb (Nb–As–Nb 69 to 140°). That count leaves out Ni.", "No lower state came from starting with parallel or opposed spins."]}, "run_times": {"relaxation_and_ground_state": ["The learned potential PET-OMat, first guess at the structure, which DFT may not use (9 atoms): 9 s on 4 vCPUs (AMD EPYC).", "r²SCAN single point, 13 runs: from 16 s (9 atoms, 250 k-points, light settings) to 50 s (9 atoms, 250 k-points, spin-polarised, light settings) on 4 vCPUs (Intel Xeon), summing to 6.9 min.", "r²SCAN single point, 3 runs (18 atoms, 180 k-points, spin-polarised, light settings): 22 to 36 s each on 16 vCPUs (AMD EPYC), summing to 89 s.", "r²SCAN relaxation (9 atoms, 297 k-points, 6 steps): 43 s on 4 vCPUs (Intel Xeon).", "r²SCAN single point with band energies (9 atoms, 396 k-points, bands at 158 k-points): 12 s on 16 vCPUs (AMD EPYC).", "Together these used 58 vCPU-minutes."]}}